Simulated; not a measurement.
{"formula": "NaCl", "space_group": "Fm-3m", "property": "sound speeds, the Debye temperature, and rough estimates of the thermal conductivity", "method": {"name": "Christoffel's equation for sound, starting from the crystal as relaxed in AM05", "program": "VASP 6.6.1", "run_in": "AM05", "by_quantity": ["Debye temperature, longitudinal speed of sound, transverse speed of sound: AM05, from the elastic constants"], "in_general": "The elastic constants, from strained cells in the ground state's own method, give the speeds and the Debye temperature. Cahill's model gives the conductivity of a glass, and Slack's formula a rough one for the crystal, with no scattering calculated and the anharmonicity guessed from Poisson's ratio. In our test on 51 measured crystals, with r²SCAN's elastic constants, Slack's was typically off by a factor of 2.6, either way. The ground state's own program gives the stresses. Our own scripts fit the elastic constants to them, and apply the published formulas."}, "structure": {"cell": {"a": 5.68}, "sites": [["Na", "4a", 0, 0, 0], ["Cl", "4b", 0.5, 0.5, 0.5]], "relaxed_in": "AM05", "starting_structure": "a measured one from the Crystallography Open Database"}, "values": {"longitudinal_sound_speed_of_a_polycrystal_in_km/s": 4.4, "shear_sound_speed_of_a_polycrystal_in_km/s": 2.57, "Debye_mean_of_the_sound_speeds_in_km/s": 2.84, "highest_sound_speed_in_any_direction_in_km/s": 4.65, "lowest_sound_speed_in_any_direction_in_km/s": 2.37, "acoustic_impedance_of_a_polycrystal_in_MRayl": 9.3, "Debye_temperature_from_the_elastic_constants_in_K": 297, "least_lattice_thermal_conductivity_at_300_K_by_Cahill's_model_in_W/(m_K)": 0.62, "lattice_thermal_conductivity_at_300_K_by_Slack's_formula_in_W/(m_K)": 6.8}, "notes_on_the_results": {"notes": ["Sound, from the elastic constants by VASP's AM05: in a polycrystal 4.40 km/s lengthwise and 2.57 in shear, from a bulk modulus of 22.5 GPa, a shear modulus of 13.9 GPa and a density of 2.12 g/cm³. Its acoustic impedance is 9.3 MRayl.", "The three waves' speeds in km/s are 4.65, 2.37 and 2.37 along a. Over all directions they range from 2.37 to 4.65.", "Debye temperature: 297 K, from a mean speed of 2.84 km/s, which is over the single crystal's directions and weights the slowest waves most.", "Cahill's model gives 0.62 W/(m K) at 300 K for the conductivity that its lattice would have as a glass, which is roughly the least that it could have.", "Slack's formula gives 6.8 W/(m K) at 300 K, for 2 atoms in the primitive cell and a Grüneisen parameter of 1.47, which is only guessed from Poisson's ratio, 0.24. No scattering of phonons was calculated."]}, "run_times": {"this_calculation": ["The learned potential PET-OMat, finite-difference Hessian to precondition DFT's relaxation, 2 runs (2 atoms): 1 s each on 4 vCPUs (AMD EPYC).", "VASP, AM05 relaxation in a fixed cell for the elastic constants, 2 runs (2 atoms, 7×7×7 k-mesh, 1 step): 7 to 10 s each on 16 vCPUs (AMD EPYC).", "Together these used 4.7 vCPU-minutes."]}}